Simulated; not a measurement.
{"material": "amorphous W₆₀Si₄₀", "nominal_atomic_percent": {"Si": 40.0, "W": 60.0}, "how_its_cells_were_made": "The learned potential PET-MAD-S 1.6 cooled 6 melts of about 100 atoms (starting temperature 2700 to 3200 K) at 30 to 35 K/ps, with its pressure corrected to DFT's, to 45% of their starting temperature, and then to 300 K in a few ps. VASP, in r²SCAN at one k-point, without spin, then relaxed each glass's atoms and volume at 0 K. So fast a quench leaves more disorder than a real glass has, and the composition may really crystallise or unmix.", "cell": "Number 1 of 5. One cell's values scatter about the glass's.", "atoms_in_the_cell": {"Si": 40, "W": 60}, "structure": {"method": "A learned potential's quench, relaxed in r²SCAN by VASP.", "cubic_cell_side_angstrom": 11.398, "positions_angstrom": {"Si": [[11.15, 1.08, 4.54], [6.51, 0.13, 6.22], [2.06, 5.32, 6.15], [4.69, 5.92, 7.98], [0.59, 10.41, 0.54], [2.82, 10.8, 9.81], [6.03, 5.14, 5.54], [2.24, 7.18, 3.94], [6.98, 3.15, 1.04], [7.98, 5.38, 0.93], [8.8, 6.17, 7.89], [1.95, 0.23, 6.0], [10.36, 6.79, 9.52], [4.83, 3.37, 4.05], [3.31, 8.22, 7.5], [10.23, 5.89, 0.52], [11.23, 7.96, 3.8], [4.7, 1.92, 0.61], [4.87, 6.0, 3.28], [8.12, 11.24, 2.28], [2.13, 4.1, 8.32], [3.88, 9.13, 0.66], [6.21, 4.66, 10.66], [5.4, 8.93, 5.85], [5.86, 9.0, 8.39], [9.53, 1.9, 10.44], [1.35, 7.7, 0.07], [5.41, 10.94, 1.18], [0.77, 1.34, 1.34], [9.22, 3.85, 7.56], [10.73, 9.02, 7.49], [8.31, 2.65, 3.59], [5.37, 1.81, 7.54], [4.08, 11.04, 3.16], [2.12, 4.34, 1.04], [7.16, 8.72, 1.95], [0.7, 3.3, 3.25], [9.57, 1.76, 1.5], [7.09, 2.31, 9.53], [9.56, 11.07, 8.74]], "W": [[9.02, 4.68, 10.04], [6.81, 7.15, 6.89], [2.51, 1.58, 8.03], [2.72, 4.74, 3.73], [9.16, 6.7, 2.92], [8.55, 7.68, 11.29], [8.75, 0.54, 4.73], [4.67, 4.25, 1.38], [2.18, 2.39, 10.59], [11.38, 10.04, 5.17], [2.89, 0.08, 0.79], [3.22, 6.74, 1.48], [6.57, 6.85, 9.59], [3.45, 5.48, 10.44], [1.54, 10.06, 7.86], [8.5, 8.72, 8.76], [9.22, 10.6, 11.16], [9.86, 4.21, 2.71], [11.12, 3.42, 0.48], [0.82, 5.12, 10.21], [7.26, 0.91, 0.18], [9.59, 7.55, 5.8], [10.59, 11.05, 2.52], [4.82, 0.84, 9.88], [4.27, 1.07, 5.3], [10.57, 8.51, 1.33], [1.76, 0.32, 3.53], [4.02, 3.79, 6.48], [1.11, 7.66, 6.24], [6.79, 2.71, 5.55], [4.02, 7.95, 9.93], [0.43, 0.46, 9.85], [11.07, 9.09, 9.99], [11.39, 5.5, 4.61], [6.88, 7.33, 4.25], [4.23, 10.76, 7.51], [6.14, 1.47, 2.86], [6.95, 4.65, 3.06], [3.09, 2.33, 2.54], [8.59, 5.16, 5.37], [4.69, 8.52, 3.15], [6.85, 4.32, 7.97], [7.04, 11.15, 8.81], [5.89, 6.78, 0.85], [1.75, 9.17, 2.5], [11.02, 0.64, 7.04], [6.44, 10.34, 4.01], [11.28, 5.33, 7.45], [1.49, 2.73, 5.7], [4.07, 6.74, 5.62], [0.66, 6.16, 2.06], [10.15, 3.07, 5.41], [11.27, 2.83, 8.65], [1.38, 7.42, 8.97], [6.46, 9.41, 10.93], [8.93, 9.26, 3.74], [4.52, 3.41, 9.26], [2.96, 9.44, 5.17], [8.41, 1.58, 7.39], [8.56, 10.04, 6.42]]}}, "density": {"method": "The volume that VASP's r²SCAN gave after the learned potential's quench.", "known_error": "Against 31 measured amorphous metals it was 3% high on average, and its root-mean-square error in a change was 9%.", "g_per_cm3": 13.6}, "resistivity": {"method": "Calculated by the Kubo–Greenwood formula, in r²SCAN without spin, by our plane-wave PAW DFT code, at 500 eV on a shifted 3×3×3 mesh. The formula's delta function is broadened to a half-width of 0.1 eV at 1/e of its height. The conductivity is averaged over the axes. The structure is VASP's relaxed one, with no thermal motion, so the temperature enters only by the Fermi function. Spin–orbit coupling, localisation beyond the cell, and a real sample's impurities, voids and surfaces are left out.", "known_error": "It narrowly missed our bar on 93 measured amorphous metals with under 40% of Mn, Fe and Co. It was about 10% low on average, and the root-mean-square error of the logarithm was 26% (32% among films), against 53% for one constant. By a split made afterwards, the 71 that are based on transition metals give 21% against 28%, with 83% of clearly different pairs in the right order, where our bar is 85%. All ten that measure over 300 µΩ cm came out at 0.4 to 0.7 of that. Only one of the 93 held nitrogen, and none was a boride or phosphide of an early transition metal.", "cautions": ["Some of these results are doubtful; see the notes after them."], "at_300_k_microohm_cm": 189.0, "at_other_broadenings_microohm_cm": {"0.05 eV": 205.0, "0.2 eV": 178.0, "0.4 eV": 172.0}, "notes_on_the_results": {"cautions": ["In this cell, the program found no broadening at which the conductivity is level at 300 K.", "Among the checked alloys that were calculated at 100 to 200 µΩ cm, one constant did as well as this method (22%), so a small difference from another such alloy may not be real."]}}, "density_of_states": {"method": "Our sums over the same levels, in r²SCAN without spin, by our plane-wave PAW DFT code, each broadened by exp(−x²/s²) with s = 0.15 eV, and counting both spins.", "known_error": "It wasn't checked against measurements. A measured Sommerfeld coefficient is larger than the bare one, by the electrons' coupling to vibrations and spins.", "at_the_fermi_level_per_ev_and_atom": 0.49}, "run_times": ["r²SCAN ground state and Kubo–Greenwood sums in our DFT code (100 atoms): 157 s on 16 vCPUs (AMD EPYC)."]}